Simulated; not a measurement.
{"formula": "BaPt2S3", "space_group": "P4_12_12", "property": "lattice thermal conductivity", "of": {"temperature_K": 300}, "method": {"name": "the phonons' Boltzmann equation with three-phonon, four-phonon and isotope scattering, and wave-like tunnelling between branches, on forces from r²SCAN", "program": "The DFT code, phono3py 4.13 and FourPhonon 1.3, with our own scripts for the force constants", "known_error": "In our test of r²SCAN near 300 K on 44 crystals that are bonded in three dimensions, it lay typically 13% above single crystals' measured values and 50% above polycrystals', and one in ten was off by a factor of 2."}, "notes": ["The conductivity is a mean over directions, for the perfect lattice as it is at 0 K, whether or not that survives to this temperature.", "The force constants were fitted to the forces in 58 randomly displaced supercells, with Born charges found by perturbation theory with r²SCAN.", "The strongest bonds set the cubic forces' share, which says little of a loosely held atom.", "The carriers' medians are weighted by the heat that each mode carries, and that of the free path needn't be the product of the other two. These medians follow whichever modes still carry the heat, so more scattering can raise them.", "Branches are counted from the lowest at each wavevector.", "The phonons' mesh has 245 wavevectors, and a listed mode's share of the heat is that of all its equivalent wavevectors together. The modes nearest Γ also stand for the longer waves that the mesh misses, so their shares, and those of the lowest frequencies, depend on the mesh.", "Tunnelling between branches is in the conductivity, and is left out of the shares of the heat and of the medians.", "The grains' walls are taken to scatter every phonon. The values by axis within one grain have the bulk crystal's tunnelling.", "An element's sites are numbered in the order in which the structure lists them.", "Wavevectors q are in the reciprocal axes of the conventional cell.", "The values leave out spin–orbit coupling.", "The remaining notes are on the crystal's structure and ground state.", "The gap in r²SCAN is typically 20 to 30% too narrow, by our tests."], "values": {"conductivity_W_per_m_K": 1.5, "conductivity_by_axis_W_per_m_K": {"a": 1.6, "b": 1.6, "c": 1.2}, "isotopically_pure_conductivity_W_per_m_K": 1.5, "conductivity_in_100_nm_grains_W_per_m_K": 1.2, "conductivity_by_axis_within_one_100_nm_grain_W_per_m_K": {"a": 1.4, "b": 1.4, "c": 0.96}, "frequency_below_which_heat_is_carried_in_100_nm_grains_cm-1": {"50%": 55, "90%": 365}, "percent_of_heat_by_the_lowest_three_branches_in_100_nm_grains": 38, "lattice_thermal_diffusivity_mm2_per_s": 0.94, "isochoric_heat_capacity_MJ_per_m3_K": 1.56, "heat_carriers": {"median_free_path_nm": 7.8, "median_speed_km_per_s": 1.4, "median_lifetime_ps": 4.9, "percent_of_heat_capacity_that_carries_half_the_heat": 2.4}, "frequency_below_which_heat_is_carried_cm-1": {"50%": 39, "90%": 337}, "percent_of_heat_by_frequency_cm-1": {"0 to 50": 58, "50 to 100": 14, "100 to 150": 11, "150 to 200": 4, "200 to 250": 0, "250 to 300": 0, "300 to 350": 4, "350 to 400": 8, "over 400": 1}, "percent_of_heat_by_branch": {"1": 20, "2": 18, "3": 10, "4": 3, "5": 3, "6": 2, "7 to 72": 43}, "modes_that_carry_the_most_heat": [{"branch": 1, "at": "q = (1/7, 0, 1/5)", "equivalent_wavevectors": 8, "frequency_cm-1": 11, "speed_km_per_s": 1.4, "lifetime_ps": 72, "percent_of_heat": 4.3}, {"branch": 1, "at": "q = (1/7, 0, 0)", "equivalent_wavevectors": 4, "frequency_cm-1": 7, "speed_km_per_s": 1.1, "lifetime_ps": 190, "percent_of_heat": 4.2}, {"branch": 2, "at": "q = (1/7, 0, 0)", "equivalent_wavevectors": 4, "frequency_cm-1": 11, "speed_km_per_s": 1.7, "lifetime_ps": 73, "percent_of_heat": 4.1}, {"branch": 3, "at": "q = (0, 0, 1/5)", "equivalent_wavevectors": 2, "frequency_cm-1": 22, "speed_km_per_s": 3.3, "lifetime_ps": 42, "percent_of_heat": 3.1}, {"branch": 3, "at": "q = (1/7, 1/7, 0)", "equivalent_wavevectors": 4, "frequency_cm-1": 32, "speed_km_per_s": 3.0, "lifetime_ps": 15, "percent_of_heat": 2.2}, {"branch": 2, "at": "q = (1/7, 1/7, 1/5)", "equivalent_wavevectors": 8, "frequency_cm-1": 20, "speed_km_per_s": 1.8, "lifetime_ps": 21, "percent_of_heat": 1.9}, {"branch": 1, "at": "q = (0, 0, 1/5)", "equivalent_wavevectors": 2, "frequency_cm-1": 7, "speed_km_per_s": 1.6, "lifetime_ps": 100, "percent_of_heat": 1.8}, {"branch": 2, "at": "q = (1/7, 1/7, 0)", "equivalent_wavevectors": 4, "frequency_cm-1": 16, "speed_km_per_s": 1.6, "lifetime_ps": 39, "percent_of_heat": 1.7}], "heat_capacity_weighted_anharmonic_linewidth_percent_of_frequency": 3.0, "cubic_forces_at_classical_thermal_displacements_percent_of_harmonic": 16, "four_phonon_percent_of_heat_carrying_phonons_scattering": 11, "tunnelling_percent_of_conductivity": 17}, "structure": {"cell": {"a": 6.815, "c": 12.387}, "sites": [["Ba", "4a", 0.1768, 0.1768, 0], ["Pt", "8b", 0.0062, 0.25, 0.3749], ["S", "4a", 0.7444, 0.7444, 0], ["S", "8b", 0.165, 0.256, 0.7461]], "relaxed_in": "r²SCAN", "starting_structure": "a measured one from the Crystallography Open Database"}, "ground_state": {"method": "r²SCAN", "program": "dft", "energy_above_hull_meV_per_atom": 0, "magnetic_order": "none"}, "notes_on_the_results": {"notes": ["The conductivity would be 11% higher without four-phonon scattering, and 1% lower in the relaxation-time approximation.", "Our own correction for the longest sound waves, which phono3py's mesh samples poorly, gives 9% of the conductivity.", "Tunnelling isn't calculated again for the mean values without four-phonon scattering, with one isotope of each element and in grains, but is held at 0.25 W/(m K).", "By the fitted force constants, the lowest optical mode at Γ is 28 cm⁻¹, moving the atoms mostly perpendicular to c, with 88% of its kinetic energy on Ba and 11% on S (11% on S2); and the lowest mode of the waves that double the cell, at Z, is 19 cm⁻¹, moving the atoms mostly perpendicular to c, with 56% of its kinetic energy on Pt, 27% on Ba and 17% on S (11% on S2). Under 40 cm⁻¹ the fit can be off by tens of cm⁻¹, and can hide a weak instability.", "A separate calculation of its harmonic spectrum, by frozen waves, found no imaginary mode at its own wavevectors."]}, "run_times": {"this_property": ["Drawing of randomly displaced supercells: 2 s on 4 vCPUs (AMD EPYC).", "r²SCAN single point, 62 runs: from 20 s (120 atoms, 2 k-points) to 92 s (120 atoms, 8 k-points) on 16 vCPUs (AMD EPYC), summing to 40 min.", "r²SCAN DFPT permittivity and Born charges with their ground state (24 atoms, 36 k-points, further k-points of its own for the field's response): 2.9 min on 16 vCPUs (Intel Xeon).", "phono3py and FourPhonon, phonon Boltzmann transport with three-phonon scattering and randomly sampled four-phonon processes, after a fit of force constants to given forces (24 atoms, 245 three-phonon q-points): 4.0 min on 16 vCPUs (AMD EPYC).", "Together these used 13 vCPU-hours."]}}